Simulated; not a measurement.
{"formula": "Sc2C", "space_group": "P-3m1", "property": "barrier to an atom's migration", "of": {"atom": "Sc", "mechanism": "vacancy", "path": "the easiest"}, "method": {"name": "a search for hops in the learned potential PET-OMat, which gave no path to be calculated in r²SCAN", "program": "UPET 0.3.1 and ASE 3.30", "known_error": "For vacancies in eight pure metals in our tests, plain r²SCAN missed measured barriers by 0.12 eV on average."}, "notes": ["Within one search, any second potential only recalculates the energies, with no atom moved, and its figures aren't given here.", "The remaining notes are on the crystal's structure and ground state.", "A real form can lie above another if it is made at high pressure or temperature. DFT can also misrank two forms, as r²SCAN puts rutile above anatase, and hcp Co above bcc."], "caution": "The crystal's structure or ground state is in some doubt; see the notes after the results.", "structure": {"cell": {"a": 3.338, "c": 5.611}, "sites": [["Sc", "2d", "1/3", "2/3", 0.2185], ["C", "1a", 0, 0, 0]], "relaxed_in": "r²SCAN", "starting_structure": "a calculated one from the Materials Project"}, "values": {"barrier_eV": null}, "ground_state": {"method": "r²SCAN", "program": "dft", "energy_above_hull_meV_per_atom": 26, "magnetic_order": "antiferromagnetic"}, "notes_on_the_results": {"notes": ["No barrier is given, since in the learned potential PET-OMat the atoms round the vacancy rearrange too far for it to be followed from site to site, which can be a sign that the crystal itself is unstable. That rests on structures that the potential relaxed and DFT didn't.", "The remaining notes are on the crystal's structure and ground state.", "The crystal lies 26 meV per atom above another structure of this formula, one built by analogy with a form of Lu₂C, in space group R-3m.", "Only some starts reach its moments, and DFT often gives such a metal moments that the real one lacks, so this one's may not be real."]}, "run_times": {"this_property": ["The learned potential PET-OMat, relaxations and nudged elastic bands for a vacancy's hops, unfinished (53 atoms): 16 s on 16 vCPUs (AMD EPYC)."]}}